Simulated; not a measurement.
{"step": "COH* → OH* + C*", "face": "Ir(211)", "about": "Part of a network of reactions for the thermal atomic layer deposition of Ir on itself. The slab was cut from the crystal at rev-vdW-DF2's lattice (a = 3.859 Å), and is 8.5 Å thick, with its lowest 50% of atoms held. It has (111) terraces three atoms wide, between (100) steps. In rev-vdW-DF2's tests of this slab with Cl, CO and an adatom, a finer k-mesh than the energies' moved an energy of adsorption by up to 0.008 eV (0.4%), a wider cell (where the site was the same) by 0.009 eV (0.5%), and more held layers by 0.02 eV (1.2%), where the percentages are of those energies' mean size.", "method": "Plane-wave PAW DFT in our DFT code. rev-vdW-DF2 made the structures and vibrations, from starts that learned potentials proposed, and r²SCAN+rVV10, optB88-vdW and RPBE are single points on those structures. optB88-vdW is close kin to rev-vdW-DF2, so their agreement shows little, and RPBE has no dispersion, so it binds large fragments too weakly. A star marks what is adsorbed. Each fragment is alone in its cell on a clean face, where a film that grows is crowded and rough. Energies are electronic, with no zero-point energy unless they say so. The slab is Ir72, with its lowest 36 atoms held, in a cell of 1.09 nm² by 25 Å, with a dipole correction. Its k-mesh is 2×2 shifted for structures and 3×3 shifted for energies, which are extrapolated from a Gaussian smearing of 0.2 eV. Each energy had a search for lower electronic states. rev-vdW-DF2's also tested for a magnet, and the other methods have spin only where it found one. Wavenumbers are with the slab held still, so by the reduced mass the stretch of a bond to one of its atoms is too low, by up to about half where that atom is much the lighter. Reactants and products are each at their lowest found, and apart, from runs that aren't among those timed here. Atoms count as bonded within 1.22 times the sum of their covalent radii plus 0.1 Å, and hollows of different stacking aren't told apart.", "search": "The learned potential PET-MAD began 18 scans and 40 guesses with the bonds half made, and refined the lowest, which it also tried at 24 other places. Another learned potential climbed from 32 copies of the lowest tops. DFT tried 3 of the lowest paths, and a lower one may exist. Moves between sites and conformers are taken to be faster than the step. One calculator jumped between all these structures, which is the likely cause of any warning on its trajectory's energy.", "known_errors": ["Against 15 barriers of small molecules on Ru, Rh, Ir and NiAl, derived from measurements (three are those of functionals that match molecular beams, one of them RPBE), the mean absolute error was 0.41 eV (46% of the mean size) in rev-vdW-DF2, 0.50 (55%) in r²SCAN+rVV10, 0.35 (39%) in optB88-vdW and 0.16 (18%) in RPBE. On average rev-vdW-DF2 put the 7 from the gas 0.56 eV (77%) too low, the 5 splittings on the surface 0.29 eV (31%) too low and the 3 recombinations 0.28 eV (22%) too high. In rev-vdW-DF2, 29 differences between them of over 0.2 eV (0.87 on average) were 58% off, and 86% had the right sign. So rev-vdW-DF2 missed our pass mark (0.2 eV and 25%, with differences under 50% off and 85% right in sign). RPBE met it. Trends between faces are barely tested. No measured case had a halogen, a precursor or a large ligand, or was on Mo or a silicide.", "A random 162 steps were searched again on PET-MAD alone, about three times as hard and from another seed. In rev-vdW-DF2 its top was over 0.1 eV lower (about 14% of a typical barrier) in 24, and that much higher in 11. Only 10 of the lower ones were converged saddles that lead to the products, and those were at most 0.5 eV lower.", "As a test of the program alone, VASP made r²SCAN+rVV10 single points on the same structures for 1099 steps of smaller fragments without spin. Its barriers differed from our DFT code's by a mean 0.004 eV (0.6% of their mean size), and by at most 0.03."], "outcome": "The top is a saddle that was converged on DFT's forces, with a negative curvature along its mode. DFT relaxations from its two sides gave the structures before and after it. Those could stop at 0.05 eV/Å, so either may be a shelf and no true minimum.", "top_above_the_reactants_eV": {"rev-vdW-DF2": 1.3, "r²SCAN+rVV10": 1.31, "optB88-vdW": 1.37, "RPBE": 1.58, "range": "0.28 eV, 20% of their mean size (0.07 eV without RPBE)"}, "reaction_energy_eV": {"rev-vdW-DF2": -0.09, "r²SCAN+rVV10": -0.24, "optB88-vdW": -0.08, "RPBE": 0.1, "range": "0.34 eV, 267% of their mean size (0.16 eV without RPBE)", "signs": "differ, but only by RPBE's"}, "rates": {"about": "By transition-state theory, at kT/h over the highest in free energy of the top and the two sides, with no tunnelling, diffusion or count of equivalent paths. Where two fragments meet, a constant is per site, and is to be multiplied by both coverages. The adsorbate's atoms vibrate harmonically on a rigid slab, with imaginary modes and those under 50 cm⁻¹ raised to that, which understates the entropy of what is loosely bound.", "°C": [200, 300, 400], "forward": {"rev-vdW-DF2_zero_point_change_to_the_top_eV": -0.08, "rev-vdW-DF2_prefactor_over_the_top_at_300_°C_per_s": "2.6e+12", "log10_rate_constant_per_s": {"rev-vdW-DF2": [-0.6, 1.7, 3.4], "r²SCAN+rVV10": [-0.8, 1.6, 3.2], "optB88-vdW": [-1.4, 1.1, 2.8], "RPBE": [-3.6, -0.7, 1.3], "range": [3.0, 2.4, 2.1], "range_without_RPBE": [0.8, 0.6, 0.6]}}, "backward": {"rev-vdW-DF2_zero_point_change_to_the_top_eV": -0.05, "rev-vdW-DF2_prefactor_over_the_top_at_300_°C_per_s": "6.9e+12", "log10_rate_constant_per_s": {"rev-vdW-DF2": [-1.5, 1.1, 2.9], "r²SCAN+rVV10": [-3.3, -0.4, 1.6], "optB88-vdW": [-2.2, 0.5, 2.4], "RPBE": [-2.5, 0.2, 2.1], "range": [1.8, 1.5, 1.3], "range_without_RPBE": [1.8, 1.5, 1.3]}}}, "in_rev-vdW-DF2": {"apart": {"COH*": "C to 2 Ir", "C*": "C to 3 Ir", "OH*": "O to 2 Ir"}, "along_the_path": {"before": {"eV_against_the_top_on_the_structures_mesh": -0.96, "parting_C1–O2_Å": 1.36, "bonded": "C to 4 Ir"}, "top": {"eV_against_the_top_on_the_structures_mesh": 0.0, "parting_C1–O2_Å": 2.06, "bonded": "C to 4 Ir; O to 1 Ir"}, "after": {"eV_against_the_top_on_the_structures_mesh": -0.51, "parting_C1–O2_Å": 4.1, "bonded": "C to 4 Ir; O to 2 Ir"}}, "at_the_top": {"bonds_to_the_slab_Å": {"C1–Ir(s)": [2.08, 2.08, 2.1, 2.1], "O2–Ir(s)": [2.11]}, "own_bonds_Å": {"O2–H3": 0.98}, "bader_charge_e": -0.72, "bader_charges_e": {"C1": -0.38, "O2": -0.88, "H3": 0.54}, "work_function_eV": {"clean": 5.53, "with_it": 5.5}, "d_band_centre_of_the_bonded_atoms_when_clean_eV": -2.1, "largest_move_of_a_slab_atom_Å": 0.11, "wavenumbers_cm-1": "260i 173 341 400 407 438 600 825 3572", "structure_Å": "C1 0.00 0.00 0.07; O2 1.15 1.33 1.14; H3 0.47 1.92 1.53; Ir(s) -0.61 1.42 -1.36; Ir(s) 1.51 -0.31 -1.36; Ir(s) 0.07 -2.08 0.03; Ir(s) -2.05 -0.35 0.03; Ir(s) 1.85 2.28 -0.62"}}, "run_times": ["a search for a fragment's poses with the learned potential PET-MAD (75 atoms): 287 s on 16 vCPUs (Intel Xeon).", "a search for a step's saddles with the learned potential PET-MAD (75 atoms): 772 s on 16 vCPUs (AMD EPYC).", "rev-vdW-DF2 search for a saddle and its ends in our DFT code, with the learned potential PET-MAD choosing the steps (75 atoms): 2,501 s on 16 vCPUs (Intel Xeon).", "rev-vdW-DF2 relaxation of a slab in our DFT code (72 atoms): 37 s on 16 vCPUs (AMD EPYC).", "rev-vdW-DF2 single point on a slab in our DFT code, with a search for lower electronic states, 3 runs (72 to 75 atoms): 23 to 1,159 s each on 16 vCPUs (AMD EPYC).", "r²SCAN+rVV10 single point on a slab in our DFT code, with a search for lower electronic states, 2 runs (72 to 75 atoms): 120 to 153 s each on 16 vCPUs (AMD EPYC).", "optB88-vdW single point on a slab in our DFT code, with a search for lower electronic states, 2 runs (72 to 75 atoms): 48 to 135 s each on 16 vCPUs (AMD EPYC, Intel Xeon).", "RPBE single point on a slab in our DFT code, with a search for lower electronic states, 2 runs (72 to 75 atoms): 37 to 147 s each on 16 vCPUs (AMD EPYC, Intel Xeon).", "searches for saddles and their ends with a learned potential, and not DFT (75 atoms): 25 s on one shared H100.", "rev-vdW-DF2 force constants of an adsorbate by finite differences in our DFT code (75 atoms): 250 s on 16 vCPUs (AMD EPYC)."]}